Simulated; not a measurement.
{"formula": "AgSc2Se4", "space_group": "Fd-3m", "property": "relaxed structure and formation energy", "method": {"name": "r²SCAN+rVV10", "program": "dft"}, "notes": ["A learned potential took the relaxation's first steps, and DFT finished it. No distortion of lower symmetry was looked for, except any that an order of spins or orbitals brings, so the crystal may be unstable against one.", "The hull is built from a list of measured and predicted phases of these elements, in the same method. Most of those were relaxed by a learned potential and then loosely by DFT, which in a few left the potential's cell as it was.", "In our tests the cohesive energies of 22 transition metals missed by 0.4 eV per atom on average, and a compound carries its elements' errors in proportion.", "The states at the Fermi level are averaged over about 0.1 eV.", "The formation energy is relative to fcc Ag, hcp Sc (ferromagnetic in r²SCAN+rVV10, unlike the real metal; the moments lower that metal by about 40 meV per Sc atom) and trigonal Se.", "Our list of phases has no other structure of this formula, so none was compared."], "values": {"formation_energy_eV_per_atom": -1.372, "energy_above_hull_meV_per_atom": 71, "cohesive_energy_eV_per_atom": 4.57, "band_gap_eV": 0.0, "states_at_fermi_level_per_eV_per_atom": 0.37, "unenhanced_sommerfeld_coefficient_mJ_per_K2_per_mol_of_atoms": 0.87, "density_g_per_cm3": 4.96, "volume_Å3_per_atom": 24.59, "magnetic_order": "none", "dimensions_of_bonding": 3, "is_polar": false, "nearest_neighbours_Å": {"Ag–Se": 2.57, "Sc–Se": 2.69}, "neighbours": {"Ag": "4 Se at 2.57 Å [AgSe₄ tetrahedron]", "Sc": "6 Se at 2.69 Å [ScSe₆ octahedron, angles 86 to 94°]", "Se": "1 Ag at 2.57 Å and 3 Sc at 2.69 Å"}, "shortest_distances_of_other_pairs_Å": {"Sc–Sc": 3.93}, "lowest_mixture_of_other_formulas": [{"formula": "Sc2Se3", "space_group": "Fddd", "share_of_atoms": 0.476, "formation_energy_eV_per_atom": -1.976, "structure_is_from": "the Materials Project"}, {"formula": "AgScSe2", "space_group": "P-3m1", "share_of_atoms": 0.381, "formation_energy_eV_per_atom": -1.285, "structure_is_from": "the Materials Project"}, {"formula": "AgSe2", "space_group": "Pa-3", "share_of_atoms": 0.143, "formation_energy_eV_per_atom": -0.088, "structure_is_by_analogy": true}], "energy_above_that_mixture_meV_per_atom": 71}, "structure": {"origin_choice": 2, "cell": {"a": 11.125}, "sites": [["Ag", "8a", 0.125, 0.125, 0.125], ["Sc", "16d", 0.5, 0.5, 0.5], ["Se", "32e", 0.2586, 0.2586, 0.2586]], "relaxed_in": "r²SCAN+rVV10", "before_relaxation": {"source": "a calculated one from the Alexandria database", "space_group": "Fd-3m", "origin_choice": 2, "cell": {"a": 11.242}, "sites": [["Ag", "8a", 0.125, 0.125, 0.125], ["Sc", "16d", 0.5, 0.5, 0.5], ["Se", "32e", 0.2592, 0.2592, 0.2592]]}}, "notes_on_the_results": {"notes": ["Through its 4 Se, Ag shares corners with 12 Sc. Through its 6 Se, Sc shares edges with 6 Sc, and corners with 6 Ag.", "No lower state came from starting with parallel spins."], "on_the_method": {"known_error": "On compounds with a large volume per atom in our tests, it missed measured formation enthalpies by 0.06 eV per atom and volumes by 1.7% on average. Its competing phases and elements may have used any of our builds. Put on one zero, their energies agreed within 0.13 meV per atom in nine of ten, but about one magnetic run in fifty ended in another state."}}, "run_times": {"relaxation_and_ground_state": ["The learned potential PET-MAD, first guess at the structure, which DFT may not use (14 atoms): 11 s on 4 vCPUs (AMD EPYC).", "r²SCAN+rVV10 single point, 5 runs (14 atoms): from 10 s (5×5×5 k-mesh, light settings) to 32 s (7×7×7 k-mesh) on 4 vCPUs (Intel Xeon), summing to 96 s.", "r²SCAN+rVV10 relaxation (14 atoms, 5×5×5 k-mesh, 5 steps): 6 s on 16 vCPUs (Intel Xeon).", "r²SCAN+rVV10 single point with band energies (14 atoms, 5×5×5 k-mesh, bands at 47 k-points): 13 s on 16 vCPUs (Intel Xeon).", "Together these used 12 vCPU-minutes."]}}